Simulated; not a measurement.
{"formula": "CuAsTe3", "space_group": "Cmc2_1", "property": "lattice thermal conductivity", "of": {"temperature_K": 600}, "method": {"name": "the phonons' Boltzmann equation with three-phonon, four-phonon and isotope scattering but none by electrons, and wave-like tunnelling between branches, on forces from r²SCAN+rVV10", "program": "The DFT code, phono3py 4.13 and FourPhonon 1.3, with our own scripts for the force constants", "known_error": "In our tests near 300 K, some in PBEsol, crystals that were too anharmonic for this method or had imaginary modes came out at 0.3 to 4 times the measured value."}, "notes": ["The crystal is taken as perfectly ordered, and any mixing of its elements on one kind of site, as in a solid solution, would usually lower the conductivity, and greatly if their masses differ widely.", "Wavevectors q are in the reciprocal axes of the conventional cell. After ≡ comes the shortest equivalent one.", "The values leave out spin–orbit coupling.", "The remaining notes are on the crystal's structure and ground state.", "r²SCAN+rVV10 puts Cu's and Ag's filled d levels too high, so such a compound's gap is typically 0.6 to 1.1 eV too narrow, and can close."], "caution": "Some of these results are doubtful; see the notes after them.", "structure": {"cell": {"a": 4.219, "b": 18.825, "c": 7.006}, "sites": [["Cu", "4a", 0, 0.0549, 0], ["As", "4a", 0, 0.3378, 0.0384], ["Te", "4a", 0, 0.0695, 0.6388], ["Te", "4a", 0, 0.2683, 0.4022], ["Te", "4a", 0, 0.3881, 0.6333]], "relaxed_in": "r²SCAN+rVV10", "starting_structure": "a calculated one from the Alexandria database"}, "values": {"conductivity_W_per_m_K": null}, "ground_state": {"method": "r²SCAN+rVV10", "program": "dft", "energy_above_hull_meV_per_atom": 56, "magnetic_order": "none"}, "notes_on_the_results": {"notes": ["The conductivity isn't settled, since in displacements as large as thermal motion's at 600 K the cubic forces are 34.1% of the harmonic ones, and we trust force constants of the lattice at rest only up to 30%. The fitted force constants give no imaginary phonon.", "Its phonons' widths are on average 12.3% of their frequencies, where we trust this perturbation theory only up to 8%. Without four-phonon scattering, whose calculated rates are unsure once they are so high, the mean width would be 7.9%. The solution itself came to 0.52 W/(m K), as a mean over directions. That and the figures below may be far off, and count as no values. In our tests, crystals that were too anharmonic mostly came out at 0.4 to 0.9 times their measured conductivities, but CuI at 4 times. The force constants were fitted to the forces in 142 randomly displaced supercells, without the long-range forces of Born charges, for which the crystal's gap in r²SCAN+rVV10 is too narrow.", "By direction, the solution came to 0.77 W/(m K) along a, 0.38 along b and 0.41 along c.", "The heat capacity is 1.48 MJ/(m³ K). In displacements as large as classical thermal motion's, the cubic forces are 34% of the harmonic ones. The strongest bonds set that figure, which says little of a loosely held atom. Over all the modes, most of which carry little heat, the phonons' widths are on average 12.3% of their frequencies, and would be 7.9% without four-phonon scattering. Four-phonon collisions make 20% of the scattering of those that carry the heat.", "Half of the heat is carried by phonons below 33 cm⁻¹, and nine tenths below 88, in a spectrum that reaches 190. Half is carried by free paths of over 3.5 nm, in modes that hold 2.1% of the heat capacity. Half is carried by phonons that are faster than 1.4 km/s, and half by those that live longer than 2.3 ps. These medians follow whichever modes still carry the heat, so more scattering can raise them. Those figures are of the mean over directions. In the worst one, half of the heat is carried by modes that hold 0.27% of the heat capacity, and the carriers' velocities have a median component that way of 1.1 km/s, and their lifetimes a median of 3.1 ps. In the best, those are 1.7%, 1.4 km/s and 2.2 ps.", "By frequency, in steps of 20 cm⁻¹ from zero, the shares of the heat are 28, 33, 23, 5, 3, 3 and 3%, with 2% above 140. By branch, counted from the lowest at each wavevector, the first 6 carry 18, 22, 11, 10, 9 and 5%, and the other 24 together 24%.", "These are the 8 modes with the largest shares of the heat on this mesh of 918 wavevectors, each with its number of equivalent wavevectors, its frequency, speed and lifetime, and their joint share: branch 3 at q = (1/17, 0, 0), ×2, 16 cm⁻¹, 3.4 km/s, 13 ps, 2.4%; branch 2 at q = (1/17, 0, 0), ×2, 9 cm⁻¹, 1.9 km/s, 37 ps, 2.3%; branch 4 at q = (0, 0, 1/9), ×2, 19 cm⁻¹, 3.5 km/s, 7.8 ps, 1.9%; branch 2 at q = (1/17, 0, 1/9), ×4, 13 cm⁻¹, 1.8 km/s, 15 ps, 1.6%; branch 2 at q = (1/17, 1/3, 0), ×4, 12 cm⁻¹, 1.6 km/s, 17 ps, 1.5%; branch 2 at q = (0, 0, 1/9), ×2, 9 cm⁻¹, 1.6 km/s, 27 ps, 1.4%; branch 1 at q = (0, 1/3, 0), ×2, 10 cm⁻¹, 1.7 km/s, 18 ps, 1.3%; branch 1 at q = (1/17, 1/3, 0), ×4, 10 cm⁻¹, 1.6 km/s, 14 ps, 1.2%. The modes nearest Γ also stand for the longer waves that the mesh misses, so their shares, and those of the lowest frequencies, depend on the mesh. The four-phonon rates are sampled at random, so the lifetime and share of a mode that is scattered mostly that way can be far off.", "It would be 18% higher without four-phonon scattering, the same with one isotope of each element, and 1% lower by relaxation times, which treat every collision as resisting the flow. Tunnelling between modes gives 42% of it, or 0.22 W/(m K), which is left out of the shares of the heat above. Our own correction for the longest sound waves, which phono3py's mesh samples poorly, gives 5% of the conductivity. In grains of 100 nm, whose walls scatter every phonon, it is 0.49 W/(m K), or 94% as much. That includes 0.22 W/(m K) of tunnelling, which was calculated again with the walls' scattering added to the modes' widths. Of the heat in those grains, tunnelling aside, half is carried below 35 cm⁻¹ and nine tenths below 92, and the lowest three branches carry 49%. With tunnelling, the conductivity within such a grain is 0.73 W/(m K) along a, 0.36 along b and 0.39 along c. Tunnelling isn't calculated again for the mean values without four-phonon scattering and with one isotope of each element, but is held at 0.22 W/(m K).", "By the fitted force constants, the lowest optical mode at Γ is 18 cm⁻¹, moving the atoms mostly along a, with 51% of its kinetic energy on Te (36% on Te3), 32% on As and 17% on Cu; and the lowest mode of the waves that double the cell, at the zone-boundary point q = (1, 0, 0) ≡ (0, 1, 0), is 18 cm⁻¹, moving the atoms mostly along a, with 59% of its kinetic energy on Te (31% on Te3 and 18% on Te1), 28% on As and 13% on Cu. Under 40 cm⁻¹ the fit can be off by tens of cm⁻¹, and can hide a weak instability. A mode can be low because its atoms are heavy, so these shares needn't show which atom is held most loosely.", "At 600 K its phonons are strongly damped. Heat then also shifts their frequencies, which is left out, and can change the value by a third or more.", "As calculated, the crystal has no gap, or one of under 0.1 eV. Heat that electrons carry, which is most of a good metal's, is left out, and so is their scattering of phonons. An element's sites are numbered in the order in which the structure lists them.", "A separate calculation of its harmonic spectrum, by frozen waves, found no imaginary mode at its own wavevectors."]}, "run_times": {"this_property": ["Drawing of randomly displaced supercells: 1 s on 4 vCPUs (AMD EPYC).", "r²SCAN+rVV10 single point, 146 runs: from 20 s (30 atoms, 3×3×3 k-mesh) to 3.1 min (50 atoms, 40 k-points) on 16 vCPUs, summing to 2.3 h.", "phono3py and FourPhonon, phonon Boltzmann transport with three-phonon scattering and randomly sampled four-phonon processes, after a fit of force constants to given forces (10 atoms, 918 three-phonon q-points): 6.9 min on 16 vCPUs (AMD EPYC).", "Together these used 39 vCPU-hours."]}}